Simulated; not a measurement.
{"formula": "Hg3O2Cl2", "space_group": "P2_1/c", "property": "dielectric response", "method": {"name": "r²SCAN perturbation theory, at 0 K", "program": "dft", "known_error": "In our tests against measurements, in r²SCAN, electronic permittivities of main-group and closed-shell compounds were typically 4% too high (65 crystals), and static ones under 20 were 4% off (85, mostly measured at room temperature)."}, "notes": ["In our tests on crystals that have gaps under 1.5 eV and no Pb or Bi, the electronic permittivity was up to 40% off.", "The indices and the reflectance, at normal incidence, hold well below the gap and above the vibrations, and the polarisability is by Clausius and Mossotti's relation. A single permittivity is a mean over directions, and the single index and the reflectance follow from the mean electronic permittivity. The principal indices are listed lowest first, and the birefringence is their spread.", "Tensors have x along a and y in the plane of a and b, and a Born tensor is that of the atom at its site's listed position, with a row for each direction of the field. An element's sites are numbered in the structure's order.", "The listed frequencies are harmonic, at Γ and transverse, with each degenerate set given once. Stability away from Γ wasn't calculated.", "The values leave out spin–orbit coupling."], "caution": "Some of these results are doubtful; see the notes after them.", "values": {"static_permittivity": 15.0, "electronic_permittivity": 5.65, "ionic_permittivity": 9.37, "refractive_index": 2.38, "principal_refractive_indices": [2.323, 2.397, 2.41], "birefringence": 0.087, "reflectance_below_the_gap": 0.166, "electronic_polarisability_Å3_per_formula_unit": 20.1, "static_permittivity_tensor": [[17.7, 0, -3.0], [0, 13.5, 0], [-3.0, 0, 13.8]], "electronic_permittivity_tensor": [[5.41, 0, 0.07], [0, 5.81, 0], [0.07, 0, 5.73]], "born_charges_e": [{"site": "Hg1", "mean": 2.2, "tensor": [[3.06, 0.32, 0.62], [0.43, 1.8, -0.1], [0.58, -0.22, 1.74]]}, {"site": "Hg2", "mean": 2.65, "tensor": [[2.21, -0.15, -0.15], [-0.05, 2.92, -0.19], [-0.18, -0.22, 2.81]]}, {"site": "O", "mean": -2.16, "tensor": [[-2.46, -0.06, 0.07], [-0.23, -2.13, -0.2], [0.1, -0.2, -1.9]]}, {"site": "Cl", "mean": -1.59, "tensor": [[-1.28, 0.18, -0.23], [0.12, -1.69, 0.13], [-0.2, -0.04, -1.78]]}], "infrared_active_frequencies_cm-1": [15, 36, 53, 59, 70, 72, 81, 85, 96, 104, 113, 132, 140, 149, 150, 325, 344, 347, 395, 513, 531], "permittivity_that_each_adds": [0.32, 0.02, 0.11, 2.56, 0.06, 0.07, 0.0, 0.02, 0.51, 0.73, 0.07, 1.86, 0.03, 0.01, 1.65, 0.51, 0.2, 0.19, 0.12, 0.09, 0.22], "other_optical_frequencies_cm-1": [32, 39, 42, 80, 80, 95, 116, 124, 137, 140, 154, 162, 252, 292, 398, 414, 474, 485], "highest_polar_longitudinal_frequency_cm-1": 565}, "structure": {"cell": {"a": 6.314, "b": 6.947, "c": 6.903, "beta": 113.52}, "sites": [["Hg", "2a", 0, 0, 0], ["Hg", "4e", 0.4188, 0.1388, 0.7643], ["O", "4e", 0.3283, 0.1039, 0.0625], ["Cl", "4e", 0.2161, 0.6234, 0.9523]], "relaxed_in": "r²SCAN", "starting_structure": "a calculated one from the Materials Project"}, "ground_state": {"method": "r²SCAN", "program": "dft", "energy_above_hull_meV_per_atom": 9, "magnetic_order": "none"}, "notes_on_the_results": {"notes": ["The least direct gap is only 0.59 eV in r²SCAN, whose gaps are usually too narrow, so the electronic permittivity and the figures that grow with it may be too large. In our tests r²SCAN's ε∞ was 7% above measurement in GaAs, but 29% in Cu₂O, whose band edge has d states.", "Of the 9.37 that the ions add to the mean permittivity, 2.56 comes from the vibration at 59 cm⁻¹ (kinetic energy 59% Hg and 40% Cl), 1.86 from that at 132 cm⁻¹ (86% Cl and 13% Hg) and 1.65 from that at 150 cm⁻¹ (87% Cl and 12% Hg). The lowest vibration that adds 0.1 or more is at 15 cm⁻¹ (49% Cl and 45% Hg), and adds 0.32. The polar vibrations' mean frequency, weighted by what each adds and taken over inverse squares, is 61 cm⁻¹.", "The lowest optical vibration's kinetic energy is 49% Cl and 45% Hg, and the highest one's 92% O.", "The lowest frequency is too near zero to tell whether the crystal would distort, since for such a vibration a real one under 20 cm⁻¹ can't be told from an imaginary one.", "The structure's symmetry forbids piezoelectricity.", "The remaining notes are on the crystal's structure and ground state.", "Another structure of this formula, a measured one (COD 2106236) in space group P2_1/c too but with its atoms arranged differently, lies 8 meV per atom below the crystal.", "At its size, the gap in r²SCAN is typically 20 to 40% too narrow, by our tests, and can be under half the real one."]}, "run_times": {"this_property": ["r²SCAN DFPT Γ-point phonons, permittivity and Born charges with their ground state (14 atoms, 150 k-points, 504-point k-mesh for the density and further k-points of its own for the field's response): 7.6 min on 16 vCPUs (Intel Xeon).", "r²SCAN DFPT Γ-point phonons with their ground state (14 atoms, 560 k-points): 10 s on one H100 GPU.", "Together these used 2.0 vCPU-hours and 10 s of an H100."]}}